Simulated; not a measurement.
{"formula": "Li4PmTb3Te8", "space_group": "R-3m", "property": "band gap", "method": {"name": "HSE06, without phonons or spin–orbit coupling, but for the values that name the coupling", "program": "our DFT code", "known_error": "In our tests on six semiconductors with 4f electrons in the core, HSE06's gap was narrower than the measured one, mostly an edge of absorption, by 0.35 eV on average and by up to 0.6."}, "notes": ["Whether the gap is direct is left open, since the calculated cell is nearly 4 copies of a smaller one, whose bands it folds together.", "Real 4f levels can lie within the gap, and absorb light below it.", "The remaining notes are on the crystal's structure and ground state.", "Pm and Tb are calculated as trivalent, with their 4f electrons held in the core, so those moments and levels are left out. Their PAW files are pslibrary's, regenerated with an added f projector that was set by agreement with VASP.", "The ground state's values with spin–orbit coupling are our DFT code's without it, plus the changes that VASP finds in r²SCAN, since our DFT code can't add it with our PAW files that hold 4f electrons in the core."], "caution": "The crystal's structure or ground state is in some doubt; see the notes after the results.", "structure": {"cell": {"a": 8.703, "c": 21.09}, "sites": [["Li", "3a", 0, 0, 0], ["Li", "9e", 0.5, 0, 0], ["Pm", "3b", 0, 0, 0.5], ["Tb", "9d", 0.5, 0, 0.5], ["Te", "6c", 0, 0, 0.2516], ["Te", "18h", 0.1644, 0.8356, 0.0808]], "relaxed_in": "r²SCAN+rVV10", "starting_structure": "a calculated one from the Alexandria database"}, "values": {"band_gap_eV": 1.44, "gap_type": null, "least_direct_gap_eV": null, "band_gap_with_spin_orbit_eV": 1.17}, "ground_state": {"method": "r²SCAN+rVV10", "program": "our DFT code", "energy_above_hull_meV_per_atom": 0, "band_gap_eV": 1.13, "band_gap_with_spin_orbit_eV": 0.85, "magnetic_order_without_4f_moments": "none"}, "notes_on_the_results": {"notes": ["The gap with spin–orbit coupling is HSE06's, less the 0.27 eV that the coupling takes from the gap in VASP's r²SCAN on this structure. That is only an estimate, and may be too wide, since VASP's band edges weren't searched for. The coupling can't be added in our DFT code, since our PAW files with 4f electrons in the core are only scalar-relativistic.", "The remaining notes are on the crystal's structure and ground state.", "The ground state's band edges weren't searched for again with spin–orbit coupling, so its gap with that may be too wide."]}, "run_times": {"this_property": ["Our DFT code, HSE06 single point (16 atoms, 50 k-points): 3.1 min on 16 vCPUs (Intel Xeon)."]}}